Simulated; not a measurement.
{"formula": "ZrPtAl", "space_group": "Pnma", "property": "plasma frequency and Fermi velocity", "method": {"name": "r²SCAN", "program": "The DFT code and BoltzTraP2 26.3.1", "known_error": "In our tests on 28 metals, its plasma frequencies missed the measured ones by 13% in the median and were mostly too high, most of all in the magnets Fe and FeSn, at 1.7 and 2.6 times the measured."}, "notes": ["BoltzTraP2 interpolated the bands from 7882 irreducible k-points. The sums over the Fermi surface are at 300 K, without spin–orbit coupling. The plasma frequency is Drude's, unscreened. All electrons are taken to have one mean free path λ, which isn't calculated. Correlations that make electrons heavier are left out."], "structure": {"cell": {"a": 6.725, "b": 4.189, "c": 7.549}, "sites": [["Zr", "4c", 0.0137, 0.25, 0.1861], ["Pt", "4c", 0.2647, 0.25, 0.8984], ["Al", "4c", 0.1506, 0.25, 0.5723]], "relaxed_in": "r²SCAN", "starting_structure": "a calculated one from the Alexandria database"}, "values": {"plasma_frequency_eV": 3.52, "rms_fermi_velocity_1e5_m_per_s": 4.07, "resistivity_times_mean_free_path_1e-16_ohm_m2": 17.0, "lowest_plasma_frequency_eV": 2.71, "highest_plasma_frequency_eV": 4.65, "resistivity_times_mean_free_path_along_best_axis_1e-16_ohm_m2": 9.81, "resistivity_times_mean_free_path_along_worst_axis_1e-16_ohm_m2": 27.9}, "ground_state": {"method": "r²SCAN", "program": "dft", "energy_above_hull_meV_per_atom": 9, "magnetic_order": "none"}, "notes_on_the_results": {"notes": ["The plasma frequency is 4.65 eV along b, 2.86 along a and 2.71 along c, with a root mean square of 3.52. On their own k-mesh, these sums have 0.51 states per eV and atom at the Fermi level.", "The resistivity times λ is 9.81 × 10⁻¹⁶ Ω m² along b, 25.6 along a and 27.9 along c, with a harmonic mean of 17.0.", "The remaining notes are on the crystal's structure and ground state.", "The crystal lies 9 meV per atom above another structure of this formula, one from the Materials Project in space group P-62c."]}, "run_times": {"this_property": ["r²SCAN single point with band energies, 19 runs (12 atoms, 224 k-points): from 8 s (bands at 168 k-points) to 65 s (bands at 1,126 k-points) on 16 vCPUs, summing to 7.7 min.", "BoltzTraP2, band interpolation and Boltzmann transport, 5 runs (12 atoms, 7 bands): from 3 s (69 irreducible k-points) to 46 s (2,880 irreducible k-points) on 4 vCPUs (AMD EPYC), summing to 65 s.", "BoltzTraP2, band interpolation and Boltzmann transport (12 atoms, 7 bands, 7,882 irreducible k-points): 3.8 min on 32 vCPUs (AMD EPYC).", "Together these used 4.1 vCPU-hours."]}}